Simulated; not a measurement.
{"formula": "Sc6RhCu2", "space_group": "Immm", "property": "optical response and colour of a metal", "method": {"name": "r²SCAN", "program": "dft", "known_error": "In our tests on 21 metals, its reflectance near 633 nm missed the measured one by 4 percentage points in the median, but by 19 to 28 in copper, TiN and AuAl₂, and in an earlier test by 38 in VN."}, "notes": ["The spectrum is that of independent particles, without local fields or spin–orbit coupling. The free electrons' damping isn't calculated, but taken as 0.1 eV. The transitions between bands are smeared by 0.1 eV, and their lifetimes, which would smooth peaks and dips, are left out.", "A reflectance is a flat surface's at normal incidence, and the colour is that of its mirror reflection in daylight. They and ε are means over polarisations. The film is free-standing and has that mean ε, and the sunlight is AM1.5G. The sphere is far smaller than the wavelength, and a value for a range is a mean over photon energy.", "r²SCAN puts the filled d bands of Cu too high, so any transitions from them begin too low, in a true metal by some tenths of an eV.", "The lowest plasmon is taken as the first energy at which ε₁ rises through zero with an ε₂ under 2, or under 5 if that zero is sharp. The strongest peak of energy loss can lie far higher. Over 8 eV ε₁ often grazes zero, so the plasmon can be many eV wide, and another zero could have counted. Its energy hasn't been tested against measurement."], "values": {"unscreened_plasma_energy_of_free_electrons_eV": 1.89, "least_unscreened_plasma_energy_over_polarisations_eV": 1.7, "polarisation_of_plasmon_and_onset": "along c", "lowest_plasmon_eV": 13.02, "interband_onset_eV": null, "reflectance_percent": {"450 nm": 47, "550 nm": 57, "633 nm": 57, "650 nm": 57}, "permittivity_at_633_nm": {"ε1": -2.5, "ε2": 21}, "interband_ε2": {"0.5 eV": 56, "0.75 eV": 45, "1 eV": 35, "1.25 eV": 29, "1.5 eV": 28, "2 eV": 21, "3 eV": 10, "5 eV": 6.8}, "plasmonic_quality_−ε1/ε2_at_633_nm": 0.12, "colour_CIELAB": {"L*": 80, "a*": -2, "b*": 9, "C*": 10}, "sunlight_absorbed_by_an_opaque_piece_percent": 43, "daylight_through_a_10_nm_film_percent": 26, "width_of_hyperbolic_range_eV": 0.0, "absorption_of_a_small_sphere_in_water_um2_per_um3": {"400 to 700 nm": 20, "700 to 1350 nm": 5.1}, "mean_interband_ε2_from_800_to_2500_nm": 37}, "structure": {"cell": {"a": 8.687, "b": 8.803, "c": 9.177}, "sites": [["Sc", "8l", 0, 0.1793, 0.2589], ["Sc", "8m", 0.3265, 0, 0.2832], ["Sc", "8n", 0.2578, 0.1923, 0], ["Rh", "2a", 0, 0, 0], ["Rh", "2b", 0, 0.5, 0.5], ["Cu", "4f", 0.3706, 0.5, 0], ["Cu", "4g", 0, 0.3585, 0]], "relaxed_in": "r²SCAN", "starting_structure": "a calculated one from the Alexandria database"}, "ground_state": {"method": "r²SCAN", "program": "dft", "energy_above_hull_meV_per_atom": 37, "magnetic_order": "none"}, "notes_on_the_results": {"notes": ["The free electrons' plasma energy is 1.89 eV (2.0 along a, 1.7 along b and 2.0 along c). The plasmon is given for light polarised along c, where the crystal conducts best. That polarisation's ε₁ first rises through zero at 0.51 eV, but with an ε₂ of 41 that is too damped to count as a plasmon. The lowest zero that is sharp, or has little loss, is the plasmon at 13.02 eV.", "For light polarised along c, the ε₂ of the transitions between bands is already over 1 at 0.3 eV, the lowest energy that is looked at, so no onset is given. A clear window, in which it stays under 1 just above the plasmon, is looked for only where the plasmon lies under 5 eV.", "At 633 nm, by axis, ε is −2.4 + 24i along a, 0.36 + 20i along b and −5.4 + 19i along c. Depending on the polarisation, it reflects 58% along a, 53% along b and 59% along c, a contrast of 6 points.", "The absorption of a small sphere of it in water has no strong, clear peak between 0.5 and 5 eV, but rises to 76 μm² per μm³ by 5 eV. The sphere's plasmon needs ε₁ near −3.5 and a small ε₂.", "From 2.87 eV to 3.73 eV, ε₁ is negative for one polarisation and positive for another, and that is the widest of several such stretches. But to count as hyperbolic it has to be larger in size than ε₂ in both, and no such range is 0.05 eV wide. Within that stretch it comes nearest at 3.34 eV, where ε is −1.3 + 9.9i along a, 1.2 + 10i along b and 1.2 + 9.0i along c."]}, "run_times": {"this_property": ["r²SCAN single point with independent-particle optics (18 atoms, 192 k-points, 48-point k-mesh for the optics, 293 bands, k·p interpolation between the k-points): 44 s on 16 vCPUs (AMD EPYC)."]}}